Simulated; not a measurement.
{"formula": "NaCuCl3", "space_group": "P-1", "property": "refractive index and optical absorption", "method": {"name": "r²SCAN+rVV10 by independent particles, moved to HSE06's gap, without excitons, local fields, phonons or spin–orbit coupling", "program": "dft", "known_error": "We have no test on magnets, and in our tests on 54 other crystals with direct gaps over 1.2 eV, it missed the refractive index measured below the gap by 3% on average."}, "notes": ["The onsets share the error of HSE06's gap. In our tests on 44 magnetic insulators of 3d metals, HSE06 missed the measured gap, mostly an edge of absorption, by 0.7 eV on average, and was usually too wide.", "The remaining notes are on the crystal's structure and ground state.", "Without a U, the gap in r²SCAN+rVV10 of a compound with moments on an open d shell can be several times too narrow.", "r²SCAN+rVV10 can choose the wrong magnetic order, or give one to a crystal that really has none."], "caution": "Some of these results are doubtful; see the notes after them.", "values": {"refractive_index_at_long_wavelengths": 1.8, "electronic_permittivity": 3.25, "refractive_index_at_589_nm": 1.88, "refractive_index_at_589_nm_by_polarisation": {"at 39° from a": 1.65, "at 28° from b": 1.9, "at 24° from c": 2.05}, "birefringence_at_long_wavelengths": 0.292, "birefringence_at_589_nm": 0.396, "abbe_number": 10, "onset_of_direct_absorption_at_1_per_μm_eV": 2.94, "onset_above_band_gap_eV": 0.01, "onset_of_direct_absorption_at_10_per_μm_eV": 3.1, "direct_absorption_at_589_nm_per_μm": 0, "efficiency_of_an_ideal_solar_cell_0.5_μm_thick_by_direct_absorption_percent": 5.0}, "structure": {"cell": {"a": 3.906, "b": 6.842, "c": 8.948, "alpha": 101.89, "beta": 103.11, "gamma": 97.53}, "sites": [["Na", "2i", 0.2656, 0.2837, 0.0574], ["Cu", "2i", 0.0821, 0.861, 0.34], ["Cl", "2i", 0.1036, 0.4677, 0.7971], ["Cl", "2i", 0.2257, 0.193, 0.4784], ["Cl", "2i", 0.3695, 0.9378, 0.1568]], "relaxed_in": "r²SCAN+rVV10", "starting_structure": "a calculated one from the Alexandria database"}, "ground_state": {"method": "r²SCAN+rVV10", "program": "dft", "energy_above_hull_meV_per_atom": 36, "magnetic_order": "antiferromagnetic"}, "notes_on_the_results": {"notes": ["Every transition is moved up by 1.71 eV, which makes the least direct gap 2.94 eV, as in HSE06. That is also its band gap, to within 0.02 eV.", "The transition across r²SCAN+rVV10's least direct gap is weak: its Kane energy 2|p|²/m is 0.03 eV, as a mean over polarisations. No transition at that point up to 3.0 eV higher has a mean Kane energy of 1 eV.", "Some polarisation reaches 1 per μm at 2.94 eV, and at 3.78 eV all of them do, a spread of 0.84 eV. The first polarisation lies at 27° from c and the last at 40° from a, 85° apart. In between, the strongest absorption falls back to 0.95 per μm, at 3.54 eV.", "Up to 10 eV, the mean ε₂, smoothed by 0.1 eV, has peaks of 1.4 at 3.1 eV, 2.9 at 4.9 eV, 0.90 at 5.7 eV and 1.3 at 6.5 eV.", "Sunlight (AM1.5G) offers 2.3 mA/cm² above the band gap of 2.93 eV, of which a film 500 nm thick on a mirror, with no reflection at its front, absorbs 2.1. With only the radiative loss of a perfect absorber with that gap, a film's efficiency would be 5.0%. That is as uncertain as the absorption near the edge.", "The shift exceeds the gap that it corrects, so the strength of the absorption near the edge is uncertain. Where that absorption is strong, the index is uncertain too, even at long wavelengths. In a magnet one shift for all transitions is crude, and those within an ion's own shell, which colour many such crystals, are missing.", "The remaining notes are on the crystal's structure and ground state.", "The crystal's relaxation moved far from the starting structure.", "Another structure of this formula, one built by analogy with a form of KCuCl₃, in space group P2_1/c, lies 7 meV per atom below the crystal."]}, "run_times": {"this_property": ["HSE06 single point with band energies (20 atoms, 20 k-points, bands at 9 k-points, spin-polarised): 3.1 min on 16 vCPUs (Intel Xeon).", "r²SCAN+rVV10 single point with independent-particle optics (20 atoms, 108 k-points, 54-point k-mesh for the optics, 182 bands, k·p interpolation between the k-points, spin-polarised): 43 s on 16 vCPUs (AMD EPYC).", "r²SCAN+rVV10 single point with independent-particle optics (20 atoms, 108 k-points, 1 k-point for the optics, 29 empty bands, spin-polarised): 92 s on 16 vCPUs (Intel Xeon).", "Together these used 86 vCPU-minutes."]}}